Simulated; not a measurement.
{"formula": "Pt3Si", "space_group": "Pnma", "property": "electric field gradients and quadrupole couplings", "method": {"name": "r²SCAN", "program": "dft", "known_error": "In our tests on 74 crystals, 83 quadrupole couplings of various elements lay typically 10% from the measured ones, and within 25% four times in five, though small ones can be far off."}, "notes": ["The gradients are for atoms at rest. Vzz is the tensor's principal value of largest size. A site's number counts its element's sites in the structure's order.", "Spin–orbit coupling is left out, which can move the gradients at and beside Pt. In our tests it moved some heavy elements' by next to nothing, and Bi's in Bi₂Se₃ by over half."], "caution": "Some of these results are doubtful; see the notes after them.", "structure": {"cell": {"a": 5.655, "b": 7.574, "c": 5.541}, "sites": [["Pt", "4c", 0.0042, 0.25, 0.0795], ["Pt", "8d", 0.1806, 0.0482, 0.6866], ["Si", "4c", 0.4126, 0.25, -0.0022]], "relaxed_in": "r²SCAN", "starting_structure": "a calculated one from the Materials Project"}, "values": {"sites": {"Pt1": {"Vzz_1e21_V_per_m2": null}, "Pt2": {"Vzz_1e21_V_per_m2": null}, "Si": {"Vzz_1e21_V_per_m2": -2.08, "asymmetry": 0.9, "Vzz_axis": "at 27° to its shortest bond (to Pt)"}}}, "ground_state": {"method": "r²SCAN", "program": "dft", "energy_above_hull_meV_per_atom": 72, "magnetic_order": "none"}, "notes_on_the_results": {"notes": ["In 10²¹ V/m², Vzz comes out as −14.6 (asymmetry 0.62) at Pt1 and −11.4 (asymmetry 0.26) at Pt2. That isn't given as a value, since it's what is left of large parts that cancel, on which our codes have disagreed.", "By Löwdin's projections, Si's p orbital along the axis of Vzz holds 0.96 electrons, and the two across it 0.93 each on average. These counts move charge from anions to cations, so they compare only between sites with like neighbours, and to about 0.03 electron. So small an imbalance says little about the gradient.", "Where the asymmetry is near 1, Vzz's sign and axis say little."]}, "run_times": {"this_property": ["r²SCAN single point with electric field gradients, 2 runs (16 atoms): 9 s (392 k-points) and 16 s (768 k-points) on 16 vCPUs (AMD EPYC).", "r²SCAN single point (16 atoms, 392 k-points): 12 s on 16 vCPUs (AMD EPYC).", "Together these used 9.9 vCPU-minutes."]}}